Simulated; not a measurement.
{"formula": "Mn3Fe(PO4)6", "space_group": "R3", "property": "band gap", "method": {"name": "HSE06, without phonons or spin–orbit coupling", "program": "dft", "known_error": "In our tests HSE06 and r²SCAN disagreed on which magnets are half-metals, as on Co₂MnSi and Co₂FeSi, and we have no test of one spin's gap against measurement."}, "notes": ["HSE06 exaggerates a metal's splitting of the spins, and can make a half-metal of one that really has no such gap, or no moments.", "The calculation keeps the crystal's symmetry, so it could miss a gap that needs orbitals or charges to order, or atoms to pair.", "The remaining notes are on the crystal's structure and ground state.", "r²SCAN+U can choose the wrong magnetic order, or give one to a crystal that really has none."], "caution": "Some of these results are doubtful; see the notes after them.", "values": {"band_gap_eV": 0.0, "gap_of_one_spin_eV": 3.23, "sizes_of_the_largest_moments_within_atomic_spheres_μB": {"Fe": 3.57, "Mn": 2.63, "O": 0.15}}, "structure": {"cell": {"a": 8.092, "c": 21.516}, "sites": [["Mn", "3a", 0, 0, 0], ["Mn", "3a", 0, 0, 0.2114], ["Mn", "3a", 0, 0, 0.4919], ["Fe", "3a", 0, 0, 0.7055], ["P", "9b", 0.0016, 0.7171, 0.6018], ["P", "9b", 0.0029, 0.2842, 0.1015], ["O", "9b", -0.0306, 0.8018, 0.2644], ["O", "9b", 0.0941, 0.226, 0.7555], ["O", "9b", 0.0081, 0.8114, 0.54], ["O", "9b", 0.0881, 0.2166, 0.0501], ["O", "9b", 0.2012, 0.7562, 0.3203], ["O", "9b", 0.1419, 0.4734, 0.8307], ["O", "9b", 0.2031, 0.7588, 0.6165], ["O", "9b", 0.1364, 0.4995, 0.106]], "relaxed_in": "r²SCAN+U (U = 1.7 eV on Mn and 2.5 eV on Fe)", "starting_structure": "a calculated one from the Materials Project"}, "ground_state": {"method": "r²SCAN+U", "program": "dft", "energy_above_hull_meV_per_atom": 103, "band_gap_eV": 0.0, "magnetic_order": "ferromagnetic", "kind_of_order_is_decided_in_this_method": false}, "notes_on_the_results": {"notes": ["The bands touch, cross or nearly do, so any gap is under 0.05 eV.", "The band edges aren't followed once the gap has closed, so how far the bands overlap or have crossed is unknown.", "It is a half-metal in HSE06: the minority spin has a gap of 3.23 eV, with the Fermi level about 0.3 eV above the gap's lower edge.", "HSE06's state is the lower of two that were found with the d or f orbitals filled differently, by 2 meV per atom.", "In r²SCAN+U it is a half-metal too.", "The remaining notes are on the crystal's structure and ground state.", "The crystal's relaxation moved far from the starting structure.", "The magnetic order is undecided, since the lowest states are too close to rank with confidence.", "The Mn ions lie on a symmetry axis and, by a rough count from the net moment, may have their d level partly filled. Uniform strains that split it led to no clearly lower state, but no run started from a Jahn–Teller distortion that alternates from ion to ion. So r²SCAN+U could have missed a gap that needs such a distortion, or an order of the orbitals or charges.", "The ground state's Fermi level lies less than 0.1 eV below a gap of about 0.4 eV, with 1 hole between them for every 34 atoms.", "The crystal comes out as a metal with its U, which suits insulators: a U favours moments, and an order of charges or orbitals that would open a gap can be missed."]}, "run_times": {"this_property": ["HSE06 single point with band energies, 2 runs (34 atoms, 50 k-points, bands at 9 k-points, spin-polarised): 4.1 to 4.4 min each on 32 vCPUs (Intel Xeon).", "PBEsol+U single point, 6 runs (34 atoms, 9 k-points, spin-polarised): 17 to 40 s each on 4 vCPUs (Intel Xeon), summing to 3.2 min.", "PBEsol+U search for the lowest filling of the orbitals (34 atoms, 9 k-points, spin-polarised, light settings): 4.6 min on 4 vCPUs (Intel Xeon).", "Together these used 5.0 vCPU-hours."]}}